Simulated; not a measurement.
{"formula": "Ag2Cu2AsO6", "space_group": "C2/m", "property": "magnetic ground state among collinear orders", "method": {"name": "r²SCAN", "program": "dft", "known_error": "On oxides and halides that come out as metals without a U in our tests, it told rightly whether a magnet has a net moment or is an antiferromagnet in 25 of 44, and gave moments to 32 of 38 that have no magnetic order. Its competing phases and elements may have used any of our builds. Put on one zero, their energies agreed within 0.13 meV per atom in nine of ten, but about one magnetic run in fifty ended in another state."}, "notes": ["The moments are spins alone, and a site's is that within a sphere whose radius is about 0.4 of its atom's shortest bond.", "A label such as O1 counts that element's sites, in the structure's order.", "r²SCAN binds monovalent Cu in oxides too weakly against divalent Cu and the metal, by about 0.1 eV for each Cu atom in our test against measurement. So it makes Cu₂O unstable against CuO and Cu, though the real one is stable.", "Without a U, r²SCAN can turn an insulating oxide or halide with moments into a metal.", "r²SCAN can give a metal moments that are too large, or that the real one lacks, and can choose the wrong order."], "caution": "Some of these results are doubtful; see the notes after them.", "structure": {"cell": {"a": 5.141, "b": 8.696, "c": 6.095, "beta": 88.92}, "sites": [["Ag", "4g", 0, 0.1639, 0], ["Cu", "4h", 0, 0.3349, 0.5], ["As", "2c", 0, 0, 0.5], ["O", "4i", 0.3085, 0, 0.3447], ["O", "8j", 0.1366, 0.1562, 0.6705]], "relaxed_in": "r²SCAN", "starting_structure": "a calculated one from the Alexandria database"}, "values": {"magnetic_order": "antiferromagnetic", "kind_of_order_is_decided_in_this_method": false, "net_moment_μB_per_formula_unit": 0.0, "site_moments_μB": {"Cu": [0.83, -0.83], "O1": [0.24, -0.24], "O2": [0.18, -0.18]}, "list_of_orders": [{"order": "the ground state's order (spins opposed in none of the Cu–Cu pairs at 2.87 Å, none at 2.96 Å and all at 6.09 Å)", "energy_meV_per_magnetic_atom": -0.5}, {"order": "parallel spins", "energy_meV_per_magnetic_atom": 0}, {"order": "spins opposed in none of the Cu–Cu pairs at 2.87 Å, all at 2.96 Å and all at 6.09 Å", "energy_meV_per_magnetic_atom": 33}, {"order": "spins opposed in none of the Cu–Cu pairs at 2.87 Å, all at 2.96 Å and none at 6.09 Å", "energy_meV_per_magnetic_atom": 38}, {"order": "spins opposed in all of the Cu–Cu pairs at 2.87 Å, none at 2.96 Å and all at 6.09 Å", "energy_meV_per_magnetic_atom": 46}]}, "ground_state": {"method": "r²SCAN", "program": "dft", "energy_above_hull_meV_per_atom": 43}, "notes_on_the_results": {"notes": ["By their coarse meshes of k-points, the list's energies can be several meV off.", "The magnetic order is undecided, since the lowest states are too close to rank with confidence. One of them has a net moment of 3.0 μB per formula unit, and the values are for another. Spins are parallel out to 5.89 Å, and opposed in all of the Cu–Cu pairs at 6.09 Å and in all at 6.74 Å. The spins form alternating (001) layers, 6.1 Å apart.", "This is the lowest state found from 19 collinear starts. The list's distances and energies, per Cu, are from rougher runs with fewer k-points, on the structure relaxed from parallel spins. With the full k-points, and relaxed only where that promised a gain, this state lies 1.2 meV per Cu below parallel spins. Relaxing this order promised next to no gain, so its structure is the one to which the parallel start relaxed. The list leaves out further states, from +48 up."]}}